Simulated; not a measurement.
{"formula": "La2AuAlSe5", "space_group": "Cmc2_1", "property": "orbital make-up of the electronic states", "method": {"name": "r²SCAN+rVV10, with Löwdin's projections of the states", "program": "our DFT code", "known_error": "In our tests on 61 crystals, our DFT code and VASP agreed within 0.05 eV on a centre and 1 point on a share nine times in ten, but another choice of orbitals often changes a share by 10 to 60% of itself, and typically moves a centre by 0.1 eV, or by 0.3 for an early metal's d and 0.7 for a metal's p."}, "notes": ["Our DFT code projects the states on free atoms' orbitals, made orthogonal by Löwdin's method, and our own script averages over energy, so counts and shares are approximate.", "A shell's centre is the mean energy of the middle 80% of its filled states, over all its element's atoms, and its marks are the means around their 10% and 90% points. Its count includes its share of the bonds, so a formally empty shell has one too.", "Energies are from the valence-band top, and states are counted down to −12 eV, or −17 for La 5d, Al 3p and Se 4p. A shell may have gaps between its marks, so its centre is a mean and needn't be a level. Weight in a distant band can pull a mark far out, and the centre too.", "The shares of the highest filled and the lowest empty state are means over any states that are degenerate with them. Those within 0.3 eV can differ, since a flatter band nearby can outweigh that state.", "The rest of the states lies in shells that aren't named, such as most elements' outer s, or in no orbital, as between the atoms. Most metals' empty p shells aren't projected on, so their neighbours' counts and shares take in part of that weight.", "The d shell of La is wide enough to take in part of the neighbours' states, so its weight in the filled states can be too high.", "The f shell of La is empty in the free atom, so its count is mixed in from other states, and its weight in the filled states depends much on the projection.", "r²SCAN puts the empty f levels of La too low, so their share of the lowest empty states can be too high.", "These states are calculated without spin–orbit coupling, which would split Au 5d and Se 4p.", "The remaining notes are on the crystal's structure and ground state.", "The gap in r²SCAN+rVV10 is typically 20 to 30% too narrow, by our tests."], "values": {"filled_shells": {"La 5d": {"electrons_per_atom": 1.8, "centre_eV": null, "lower_mark_eV": null, "upper_mark_eV": -1.0}, "La 4f": {"electrons_per_atom": 0.2, "centre_eV": -1.58, "lower_mark_eV": -3.7, "upper_mark_eV": -0.5}, "Au 5d": {"electrons_per_atom": 9.6, "centre_eV": -3.67, "lower_mark_eV": -5.2, "upper_mark_eV": -1.4}, "Al 3p": {"electrons_per_atom": 1.7, "centre_eV": null, "lower_mark_eV": null, "upper_mark_eV": -1.8}, "Se 4p": {"electrons_per_atom": 4.6, "centre_eV": -2.58, "lower_mark_eV": -5.2, "upper_mark_eV": -0.8}}, "shares_within_0.3_eV_of_the_valence_band_top_percent": {"Se 4p": 69, "Au 5d": 18, "La 5d": 5, "La 4f": 5, "the rest": 4}, "shares_within_0.3_eV_of_the_conduction_band_bottom_percent": {"La 5d": 57, "La 4f": 17, "Se 4p": 11, "Au 5d": 2, "Al 3p": 2, "the rest": 11}, "shares_of_the_highest_filled_state_percent": {"Se 4p": 77, "Au 5d": 11, "La 5d": 5, "La 4f": 3, "the rest": 3}, "shares_of_the_lowest_empty_state_percent": {"La 5d": 54, "Se 4p": 12, "La 4f": 12, "Al 3p": 3, "Au 5d": 1, "the rest": 19}}, "structure": {"cell": {"a": 4.195, "b": 18.317, "c": 11.651}, "sites": [["La", "4a", 0, 0.1166, 0], ["La", "4a", 0, 0.1137, 0.3838], ["Au", "4a", 0, 0.2492, 0.5919], ["Al", "4a", 0, 0.4095, 0.2142], ["Se", "4a", 0, 0.0371, 0.6354], ["Se", "4a", 0, 0.307, 0.3454], ["Se", "4a", 0, 0.3215, 0.0412], ["Se", "4a", 0, 0.3683, 0.6924], ["Se", "4a", 0, 0.4897, 0.3945]], "relaxed_in": "r²SCAN+rVV10", "starting_structure": "a calculated one from the Alexandria database"}, "ground_state": {"method": "r²SCAN+rVV10", "program": "our DFT code", "energy_above_hull_meV_per_atom": 80, "magnetic_order": "none"}, "notes_on_the_results": {"notes": ["Part of La 5d lies far down, among the s bands, which pull its lower mark down to −10.9 eV, and can pull its centre too, which comes out at −3.32 eV, so neither is given as a value.", "Part of Al 3p lies far down, among the s bands, which pull its lower mark down to −13.0 eV, and can pull its centre too, which comes out at −6.21 eV, so neither is given as a value."]}, "run_times": {"this_property": ["Our DFT code, r²SCAN+rVV10 single point with density of states (18 atoms, 108 k-points, 980-point k-mesh for the density of states): 2.5 min on 16 vCPUs (AMD EPYC)."]}}